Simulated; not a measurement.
{"formula": "Ni7IrPt4", "space_group": "P-3m1", "property": "orbital make-up of the electronic states", "method": {"name": "r²SCAN, with Löwdin's projections of the states", "program": "our DFT code", "known_error": "In our tests on 61 crystals, our DFT code and VASP agreed within 0.05 eV on a centre and 1 point on a share nine times in ten, but another choice of orbitals often changes a share by 10 to 60% of itself, and typically moves a centre by 0.1 eV, or by 0.3 for an early metal's d and 0.7 for a metal's p."}, "notes": ["Our DFT code projects the states on free atoms' orbitals, made orthogonal by Löwdin's method, and our own script averages over energy, so counts and shares are approximate.", "A shell's centre is the mean energy of the middle 80% of its filled states, over all its element's atoms, and its marks are the means around their 10% and 90% points. Its count includes its share of the bonds, so a formally empty shell has one too.", "Energies are from the Fermi level, and states are counted down to −12 eV. A shell may have gaps between its marks, so its centre is a mean and needn't be a level. Weight in a distant band can pull a mark far out, and the centre too.", "Densities of states are of both spins, and are converged to about 5%, except beside narrow peaks and in dips. Those at the Fermi level are averaged over about 0.1 eV, so beside a steep edge they take in its tail.", "The rest of the states lies in shells that aren't named, such as most elements' outer s, or in no orbital, as between the atoms. Most metals' empty p shells aren't projected on, so their neighbours' counts and shares take in part of that weight.", "These states are calculated without spin–orbit coupling, which would split Ir 5d and Pt 5d.", "The remaining notes are on the crystal's structure and ground state.", "r²SCAN can give a metal moments that are too large, or that the real one lacks, and can choose the wrong order."], "caution": "The crystal's structure or ground state is in some doubt; see the notes after the results.", "structure": {"cell": {"a": 2.668, "c": 25.023}, "sites": [["Ni", "1a", 0, 0, 0], ["Ni", "2c", 0, 0, 0.2467], ["Ni", "2d", "1/3", "2/3", 0.1713], ["Ni", "2d", "1/3", "2/3", 0.418], ["Ir", "1b", 0, 0, 0.5], ["Pt", "2d", "1/3", "2/3", 0.6674], ["Pt", "2d", "1/3", "2/3", 0.9148]], "relaxed_in": "r²SCAN", "starting_structure": "a calculated one from the Alexandria database"}, "values": {"filled_shells": {"Ni 3d": {"electrons_per_atom": 8.7, "centre_eV": -2.16, "lower_mark_eV": -4.2, "upper_mark_eV": -0.7}, "Ir 5d": {"electrons_per_atom": 8.0, "centre_eV": -3.78, "lower_mark_eV": -6.4, "upper_mark_eV": -0.8}, "Pt 5d": {"electrons_per_atom": 9.0, "centre_eV": -3.99, "lower_mark_eV": -6.5, "upper_mark_eV": -1.1}}, "states_at_the_fermi_level_per_eV_per_atom": 0.74, "mean_states_per_eV_per_atom_in_ranges_from_the_fermi_level": {"−1.5 to 0 eV": 1.58, "−0.3 to 0 eV": 0.85, "0 to 0.3 eV": 1.01, "0 to 1.5 eV": 0.67}, "shares_at_the_fermi_level_percent": {"Ni 3d": 67, "Pt 5d": 19, "Ir 5d": 6, "the rest": 8}, "states_at_the_fermi_level_per_eV_per_atom_of_its_element": {"Ni 3d": 0.85, "Ir 5d": 0.55, "Pt 5d": 0.41}}, "ground_state": {"method": "r²SCAN", "program": "our DFT code", "energy_above_hull_meV_per_atom": 62, "magnetic_order": "antiferromagnetic", "kind_of_order_is_decided_in_this_method": false}, "notes_on_the_results": {"notes": ["Within 1.5 eV of the Fermi level the density of states, per eV and atom and averaged over about 0.1 eV, is highest (2.64) at −1.30 eV. Within 1.5 eV of the Fermi level it is lowest (0.31) at the upper end of that range.", "The remaining notes are on the crystal's structure and ground state.", "The magnetic order is undecided, since the lowest states are too close to rank with confidence."]}, "run_times": {"this_property": ["Our DFT code, r²SCAN single point with density of states, 2 runs (24 atoms, 2,352-point k-mesh for the density of states, spin-polarised): 8.2 min (1,587 k-points) and 8.6 min (675 k-points) on 16 vCPUs."]}}